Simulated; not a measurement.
{"formula": "ZnBeS2", "space_group": "Cm", "property": "band gap under pressure", "method": {"name": "r²SCAN, from cells of slightly less and more volume with the shape and atoms relaxed, at 0 K", "program": "dft", "known_error": "In our tests of r²SCAN on nine mostly stiff crystals without moments, the gap's dE/d ln V was on average 1.0 eV from the measured one and its dE/dP 7 meV per GPa, though a soft crystal's error per GPa can be many times that."}, "notes": ["The remaining notes are on the crystal's structure and ground state.", "The gap in r²SCAN is typically 20 to 30% too narrow, by our tests."], "values": {"gap_slope_with_pressure_meV_per_GPa": -30.1, "gap_slope_with_log_volume_eV": 2.63, "least_direct_gap_slope_with_log_volume_eV": 1.69, "hydrostatic_bulk_modulus_GPa": 87.1}, "structure": {"cell": {"a": 11.983, "b": 3.611, "c": 6.317, "beta": 99.55}, "sites": [["Zn", "2a", 0, 0, 0], ["Zn", "2a", 0.2434, 0, 0.7345], ["Be", "2a", 0.4926, 0, 0.4851], ["Be", "2a", 0.7488, 0, 0.2483], ["S", "2a", 0.1962, 0, 0.0763], ["S", "2a", 0.4392, 0, 0.7849], ["S", "2a", 0.6717, 0, 0.5272], ["S", "2a", 0.9284, 0, 0.3209]], "relaxed_in": "r²SCAN", "starting_structure": "a calculated one from the Alexandria database"}, "ground_state": {"method": "r²SCAN", "program": "dft", "energy_above_hull_meV_per_atom": 23, "band_gap_eV": 3.49, "magnetic_order": "none"}, "notes_on_the_results": {"notes": ["With 2% less and more volume (steps of 0.02 in ln V), and the shape and atoms relaxed, the pressure changes by +1.81 and −1.67 GPa, which is a bulk modulus of 87.1 GPa. Each 1% of volume changes a by 0.33%, b by 0.36% and c by 0.31%, and the angles too.", "The r²SCAN gap changes by −53 meV when squeezed and by +52 meV when stretched, so dE/d ln V is 2.63 eV and dE/dP is −30.1 meV per GPa.", "The least direct gap changes by −35 meV when squeezed and by +33 meV when stretched, so its dE/d ln V is 1.69 eV and its dE/dP is −19.4 meV per GPa."]}, "run_times": {"this_property": ["r²SCAN relaxation in a fixed cell, 7 runs (8 atoms, 288 k-points): from 7 s (1 step) to 17 s (4 steps) on 16 vCPUs (AMD EPYC), summing to 84 s.", "r²SCAN single point with band energies, 3 runs (8 atoms, 80 k-points, bands at 43 k-points): 10 to 11 s each on 4 vCPUs (AMD EPYC), summing to 31 s.", "Together these used 24 vCPU-minutes."]}}